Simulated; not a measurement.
{"series": "Fe between the atoms in diamond, at each charge, as a scatterer of heat", "what_changes": "the charge", "about": "These values are gathered from the members' own records, and the series may have further members that aren't given here. A pair of members is compared in the methods that have both. The methods disagree on it if two put it in opposite orders, each by more than any stated margin, and it's otherwise too close to tell if one is within that margin. Signs are counted likewise. A percentage is null where the mean size is within the margin. Agreement between methods doesn't show that they're right.", "quantities": [{"quantity": "the thermal resistivity that 1e20 defects per cm³ add at 300 K, in m K/kW", "methods_and_checks": ["Each value is from VASP's force constants in that method, our T-matrix for one defect, and phono3py's Boltzmann equation, with our own sum over the three lowest branches. HSE06 and PBEsol take part of their force constants from r²SCAN, so the three aren't independent. Scattering by free carriers is left out, and for dopants that give them the measured added resistivity is typically four times r²SCAN's. For other impurities r²SCAN's is typically off by a factor of 1.6, either way. Both missed our pass mark of 1.5. Defects nearly always lower the conductivity, so the tally of signs says little here."], "members": [{"member": "a charge of +2", "r²SCAN": 2.76, "HSE06": 2.9, "PBEsol": 2.7}, {"member": "a charge of +1", "r²SCAN": 2.26, "HSE06": 2.46, "PBEsol": 2.2}, {"member": "a charge of 0", "r²SCAN": 2.25, "HSE06": 2.22, "PBEsol": 2.24}, {"member": "a charge of −1", "note": "It's rough in every method, for a reason that its own record gives.", "r²SCAN": 3.45, "HSE06": 2.96, "PBEsol": 3.12}, {"member": "a charge of −2", "r²SCAN": 2.19, "HSE06": 1.96, "PBEsol": 2.19}], "agreement": {"all methods": {"on_each_member's_sign": {"agree": 5, "disagree": 0}, "on_each_pair's_order": {"agree": 9, "disagree": 1}}, "HSE06 against r²SCAN": {"on_each_member's_sign": {"agree": 5, "disagree": 0}, "on_each_pair's_order": {"agree": 10, "disagree": 0}, "mean_difference": -0.082, "mean_absolute_difference_as_percent_of_the_mean_size": 8.4, "mean_absolute_difference_in_changes_between_members_as_percent_of_their_mean_size": 57.8}, "PBEsol against r²SCAN": {"on_each_member's_sign": {"agree": 5, "disagree": 0}, "on_each_pair's_order": {"agree": 9, "disagree": 1}, "mean_difference": -0.092, "mean_absolute_difference_as_percent_of_the_mean_size": 3.6, "mean_absolute_difference_in_changes_between_members_as_percent_of_their_mean_size": 23.4}}}, {"quantity": "the fall in the conductivity, as a mean over directions, at 300 K with 1e20 defects per cm³, in per cent", "methods_and_checks": ["Each value is from VASP's force constants in that method, our T-matrix for one defect, and phono3py's Boltzmann equation, with our own sum over the three lowest branches. HSE06 and PBEsol take part of their force constants from r²SCAN, so the three aren't independent. Scattering by free carriers is left out, and for dopants that give them the measured added resistivity is typically four times r²SCAN's. For other impurities r²SCAN's is typically off by a factor of 1.6, either way. Both missed our pass mark of 1.5. Defects nearly always lower the conductivity, so the tally of signs says little here."], "members": [{"member": "a charge of +2", "r²SCAN": 86.1, "HSE06": 87.9, "PBEsol": 85.7}, {"member": "a charge of +1", "r²SCAN": 83.6, "HSE06": 86.1, "PBEsol": 83.0}, {"member": "a charge of 0", "r²SCAN": 83.5, "HSE06": 84.8, "PBEsol": 83.3}, {"member": "a charge of −1", "note": "It's rough in every method, for a reason that its own record gives.", "r²SCAN": 88.6, "HSE06": 88.1, "PBEsol": 87.4}, {"member": "a charge of −2", "r²SCAN": 83.1, "HSE06": 83.1, "PBEsol": 82.9}], "agreement": {"margin": 1.0, "all methods": {"on_each_member's_sign": {"agree": 5, "disagree": 0}, "on_each_pair's_order": {"agree": 6, "disagree": 0, "too_close_to_tell": 4}}, "HSE06 against r²SCAN": {"on_each_member's_sign": {"agree": 5, "disagree": 0}, "on_each_pair's_order": {"agree": 6, "disagree": 0, "too_close_to_tell": 4}, "mean_difference": 1.02, "mean_absolute_difference_as_percent_of_the_mean_size": 1.4, "mean_absolute_difference_in_changes_between_members_as_percent_of_their_mean_size": 57.4}, "PBEsol against r²SCAN": {"on_each_member's_sign": {"agree": 5, "disagree": 0}, "on_each_pair's_order": {"agree": 7, "disagree": 0, "too_close_to_tell": 3}, "mean_difference": -0.52, "mean_absolute_difference_as_percent_of_the_mean_size": 0.6, "mean_absolute_difference_in_changes_between_members_as_percent_of_their_mean_size": 17.6}}}]}